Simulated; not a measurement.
{"formula": "BaAuP", "space_group": "Cmcm", "property": "Mössbauer parameters", "of": {"nucleus": "197Au"}, "method": {"name": "r²SCAN+rVV10", "program": "dft", "known_error": "Those of linear gold(I) were 11 to 38% too small, and those of square-planar gold(III) up to 1.9 mm/s off, most of all where the measured one is near zero."}, "notes": ["Spin–orbit coupling is left out, which can move the gradients at and beside Au. In our tests it moved some heavy elements' by next to nothing, and Bi's in Bi₂Se₃ by over half.", "The line was fitted to shifts from −1.47 to +2.45 mm/s, so one outside that range may be further off."], "caution": "The crystal's structure or ground state is in some doubt; see the notes after the results.", "values": {"sites": {"Au": {"isomer_shift_mm_per_s": null, "quadrupole_splitting_mm_per_s": -6.17, "Vzz_1e21_V_per_m2": -57.9, "asymmetry": 0.18, "Vzz_axis": "towards a neighbouring P"}}}, "structure": {"cell": {"a": 6.374, "b": 7.965, "c": 6.435}, "sites": [["Ba", "4c", 0, 0.3586, 0.25], ["Au", "4a", 0, 0, 0], ["P", "4c", 0, 0.7774, 0.25]], "relaxed_in": "r²SCAN+rVV10", "starting_structure": "a calculated one from the Alexandria database"}, "ground_state": {"method": "r²SCAN+rVV10", "program": "dft", "energy_above_hull_meV_per_atom": 49, "magnetic_order": "none"}, "notes_on_the_results": {"notes": ["The parameters are for atoms at rest. Velocities are for the γ ray of 77.3 keV. The splitting has the sign of eQVzz, for the ground level's tabulated quadrupole moment Q of +547 mb (Stone, IAEA, INDC(NDS)-0833, 2021).", "At Au the isomer shift comes out as +4.61 mm/s.", "By Löwdin's projections in the DFT code, Au's d orbitals hold 9.63 electrons, and dxy + dx²−y² − (dxz + dyz)/2 − dz² is +0.19, with z along the axis of Vzz. These counts move charge from anions to cations, so they compare only between sites with like neighbours, and to about 0.03 electron. A positive imbalance makes Vzz more positive, but uneven p orbitals, which aren't counted, often outweigh it.", "The isomer shift is against a source in Pt, from the density at the nucleus by a straight line that is fitted to the measured shifts of 12 sites. It misses those by nearly a fifth of their range, so the shift isn't given as a value.", "The remaining notes are on the crystal's structure and ground state.", "The crystal's relaxation began in space group Cmc2_1 with 6 atoms in the primitive cell, and ended within 0.03 Å of the higher symmetry of space group Cmcm.", "The crystal lies 49 meV per atom above another structure of this formula, one from the Materials Project in space group P6_3/mmc.", "The ground state's bands, in r²SCAN+rVV10, touch or overlap only slightly, and that functional can close a real gap."]}, "run_times": {"this_property": ["r²SCAN+rVV10 single point with electric field gradients (6 atoms, 2,366 k-points): 96 s on 4 vCPUs (Intel Xeon).", "r²SCAN+rVV10 single point with electric field gradients on a coarser k-mesh as a check (6 atoms, 1,200 k-points): 36 s on 4 vCPUs (Intel Xeon).", "r²SCAN+rVV10 single point (6 atoms, 512 k-points): 38 s on 4 vCPUs (AMD EPYC).", "Together these used 11 vCPU-minutes."]}}